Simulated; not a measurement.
{"formula": "PtSnSi", "space_group": "R-3m", "property": "Mössbauer parameters", "of": {"nucleus": "119Sn"}, "method": {"name": "r²SCAN", "program": "dft", "known_error": "In our tests its isomer shifts missed 27 measured ones by 0.12 mm/s on average, and its splittings were typically a quarter off, and too large for tin(II)."}, "notes": ["The parameters are for atoms at rest. Velocities are for the γ ray of 23.87 keV. The splitting has the sign of eQVzz, for the excited level's tabulated quadrupole moment Q of −132 mb (Stone, IAEA, INDC(NDS)-0833, 2021).", "The isomer shift is against CaSnO₃ or SnO₂, from the density at the nucleus by a straight line that is fitted to the measured shifts of 27 sites. How well it ranks similar crystals hasn't been tested.", "Spin–orbit coupling is left out, which can move the gradients at and beside Pt and Sn. In our tests it moved some heavy elements' by next to nothing, and Bi's in Bi₂Se₃ by over half.", "The remaining notes are on the crystal's structure and ground state.", "r²SCAN puts grey tin, the reference for Sn, about 0.1 eV per atom too far below white tin, the metal (against the real difference in Mehl et al., arXiv:2010.07168). So a metal's formation energy can be about 0.1 eV too high for each Sn atom, as our fit to measured intermetallics also finds, with a wide scatter. That changes its energy above the hull only where elemental Sn is a competing phase."], "values": {"sites": {"Sn": {"isomer_shift_mm_per_s": 2.35, "quadrupole_splitting_mm_per_s": 0.01, "Vzz_1e21_V_per_m2": -0.134, "asymmetry": 0, "Vzz_axis": "along c"}}}, "structure": {"cell": {"a": 3.932, "c": 26.638}, "sites": [["Pt", "6c", 0, 0, 0.1055], ["Sn", "6c", 0, 0, 0.377], ["Si", "6c", 0, 0, 0.1969]], "relaxed_in": "r²SCAN", "starting_structure": "a calculated one from the Alexandria database"}, "ground_state": {"method": "r²SCAN", "program": "dft", "energy_above_hull_meV_per_atom": 32, "magnetic_order": "none"}, "notes_on_the_results": {"notes": ["By Löwdin's projections, Sn's valence shell holds 1.60 s and 2.48 p electrons, of which the p orbital along the axis of Vzz holds 0.82 electrons, and the two across it 0.83 each on average. These counts move charge from anions to cations, so they compare only between sites with like neighbours, and to about 0.03 electron. In our tests an imbalance of under 0.2 electron followed the gradient poorly. In a few test crystals an s electron was worth about +3.6 mm/s of shift, and a p electron −0.4."]}, "run_times": {"this_property": ["r²SCAN single point with electric field gradients (6 atoms, 4,096 k-points): 13 s on 16 vCPUs (AMD EPYC).", "r²SCAN single point with electric field gradients (6 atoms, 2,000 k-points): 18 s on 4 vCPUs (AMD EPYC).", "r²SCAN single point (6 atoms, 800 k-points): 15 s on 4 vCPUs (AMD EPYC).", "Together these used 5.7 vCPU-minutes."]}}